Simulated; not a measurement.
{"material": "Mn₅Ge₃ on 4H-SiC(000-1)", "family": "contacts to silicon carbide", "design": {"semiconductor": "4H-SiC", "face": "(000-1)", "contact": "Mn5Ge3"}, "method": "Our DFT code. The contact is strained by up to 7% to fit the semiconductor's face, in up to eight orientations. For each, the learned potential PET-MAD searches where the two crystals end and how their outer atoms lie. Cells are ranked by its interface energy plus its energy for straining 1 nm of the contact. The lowest four, of those within 0.4 J/m² of the lowest, are relaxed in r²SCAN with PAW at 480 eV. Each alternates semiconductor and contact, with no vacuum and two interfaces, which are searched separately. Unless the face is polar, its barrier is the mean of the two. The electrostatic potential in the semiconductor's middle places the bulk's HSE06 band edges against r²SCAN's Fermi level, and the result is the mean over the cells. A cell's k-mesh is shifted to leave out the zone's centre and its other high-symmetry points, so that r²SCAN's narrow gap holds the Fermi level back less. VASP supplied the edges' small steps from the k-mesh to the true extrema, and the valence edge's rise by spin–orbit coupling.", "check_against_measurements": {"summary": "This method failed its comparison with measurements on such contacts. Against 8 published barriers of cleanly laid or reacted contacts on bare 6H-SiC, it was 0.39 eV off (root mean square), and 0.18 eV too high on average. Seven more, on oxygen-covered 3C-SiC, were 0.71 eV too low. Over all 15, the difference between two contacts was 0.51 eV off, which is worse than the 0.41 eV of predicting none, and had the right sign in only 12 of 23 pairs that differ by 0.2 eV or more. Most compounds, and interface energies, are unchecked. The calculated gaps are 0.11 to 0.14 eV under the measured ones in Hara's thesis (Kyoto University). So these values are this method's, and aren't known to be a real contact's.", "properties": {}}, "no_result": "1 of its 1 cells gave no result, as their electrons didn't reach self-consistency, their distances or energies were impossible, or their runs were lost.", "run_times": ["structure search with the learned potential PET-MAD (225 atoms): 752 s on 16 vCPUs (Intel Xeon)."]}